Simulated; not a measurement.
{"material": "amorphous SiO₂/largely crystalline HfO₂ with an oxide layer of 50% Gd and 50% Zr", "family": "dipole layers between amorphous silica and largely crystalline hafnia", "design": {"dopant": "Gd", "codopant": "Zr", "share": 50}, "added_cations_1e14_per_cm2": {"Gd": 3.63, "Zr": 3.63}, "method": "Learned potentials made this structure. NEP89 quenched the two films, and PET-MAD relaxed them, and then, with every mass set to 25 u, melted the middle of the stack at 5000 K, held it at 3200 K for 4.5 ps, cooled it to 1400 K in 9 ps and then to 100 K, and relaxed it. r²SCAN in VASP at 420 eV (PAW, Γ point, dipole correction) then relaxed it for up to 12 steps, towards 0.12 eV/Å. Atoms tagged 0 stayed where the potentials put them, and those tagged 2 moved as one body. A threshold shift is the vacuum step of a blank, which is the same stack with a layer of HfO₂, less this stack's. The learned potential is poor for open 4f shells, so it melted Y in place of Gd, and only the DFT relaxation tells the two apart. There Gd is trivalent, with its 4f electrons held in the core, so their levels are left out of the gap. Our DFT code has no PAW file of Eu, Gd or Yb with 4f in the core, so VASP calculated these cells. The undoped ones are our DFT code's.", "check_against_measurements": "This method missed its check: for six elements, differences between mean shifts were 0.32 V off, where 0.25 was allowed and predicting no change gives 0.44. That supports a large change's direction, and not its size. The other quantities are unchecked. Measured with Gd alone, in other stacks: about −0.35 V from a cap of unknown dose, though +0.11 V without the gate's silicon overlayer (Caraveo-Frescas et al., Applied Physics Letters, 2012). No measured shift was compared for Zr.", "limits": "There is no silicon channel, gate metal or fixed charge, and the layer was put at the interface by hand. The potentials have no explicit long-range electrostatics. PET-MAD's energies favour large dipoles more than r²SCAN's do, so it probably exaggerates differences between layers. The slab's free faces can set its gap. The melt's height is fixed by an assumed volume for each oxide, which the added thickness mostly repeats.", "note": "This is one small glass. Its step scatters from glass to glass by 0.6 to 1.2 V, depending on the layer, so only the mean of many is a prediction. A state's shares are of its weight inside VASP's PAW spheres, and another division would give other shares.", "zero_of_the_shifts": "The blank only adds HfO₂ to HfO₂, which should shift nothing, yet its vacuum step lies 0.26 ± 0.05 V from that of the stack with no layer, for an unknown cause. So the zero of these shifts is unsure by about that much, and those from the blank were mostly more negative than the measured ones. This layer's mean shift is negative from the blank and positive from the stack with no layer, so the calculation doesn't show which way it moves a threshold.", "threshold_shift_of_all_cells_V": {"mean": -0.202, "standard_error": 0.063, "cells": 128, "mean_from_the_stack_with_no_layer": 0.063}, "r2SCAN": {"vacuum_step_hafnia_less_silica_eV": -0.696, "slab_gap_eV": 4.151, "highest_filled_state_shares": {"O": 0.93, "Si": 0.0, "Hf": 0.03, "Zr": 0.02, "Gd": 0.03}, "lowest_empty_state_shares": {"O": 0.08, "Si": 0.01, "Hf": 0.11, "Zr": 0.72, "Gd": 0.08}, "threshold_shift_V": -1.231, "largest_force_left_eV_per_angstrom": 0.112, "dopants": {"Gd": {"effective_coordination_number": 5.62, "oxygen_bond_angstrom": 2.275, "share_of_its_oxygens_on_Si": 0.35, "share_of_its_oxygens_on_Hf": 0.5}, "Zr": {"effective_coordination_number": 5.54, "oxygen_bond_angstrom": 2.115, "share_of_its_oxygens_on_Si": 0.3, "share_of_its_oxygens_on_Hf": 0.55}}, "Si_O_Si_bridges": 42, "oxygens_on_one_Si": 11, "O_O_bonds": 0}, "structure_from_the_learned_potentials": {"cell_angstrom": [10.5, 10.5, 29.0], "elements": "O O O O Si O O Si Si Si O O Si O O O O Si Si O O O O O Si Si O Si O O O O O Si Si Si O Si Si Si Si O O O O O O Si O O O O O O O O O O Si Si Si O O Si O O Si O O O Si O O O O O Hf O O Hf O O O O Hf O O O O O O O Hf O Hf O Hf O O Hf O O Hf Hf Hf Hf O Hf Hf O O Hf O O Hf O O O O O O Hf Hf O Hf O O O O O Hf Hf Hf O O Hf O Hf O O Hf O O O O O O O Zr O Zr O O Gd Zr Gd Gd O O O Zr O O O O Gd", "tags": "1011010000011000100100010110010101111111100011011001010111101110100100012111122221221221111122111222111211122112121221212111211212122222122112221111111111111111111111", "positions_angstrom": [[2.813, 7.288, 10.195], [8.428, 9.501, 7.333], [1.183, 2.67, 9.565], [3.628, 6.18, 12.501], [6.46, 1.243, 5.856], [5.507, 7.341, 10.905], [7.334, 5.438, 5.573], [0.918, 10.482, 6.37], [5.293, 10.36, 8.101], [8.407, 6.592, 6.032], [3.147, 2.494, 5.939], [0.659, 3.47, 12.194], [6.964, 8.074, 11.122], [2.041, 4.934, 5.91], [6.105, 4.55, 7.823], [6.341, 0.931, 7.449], [5.131, 0.095, 9.687], [0.314, 2.493, 8.183], [7.405, 8.448, 8.028], [1.857, 9.822, 10.004], [0.814, 1.424, 7.093], [8.409, 8.034, 5.201], [5.873, 8.886, 7.64], [4.506, 5.195, 10.027], [0.693, 5.272, 6.777], [9.581, 3.147, 12.38], [5.165, 1.59, 11.91], [3.574, 0.929, 5.984], [9.287, 2.164, 8.576], [5.306, 2.754, 9.574], [3.861, 0.274, 7.46], [9.149, 2.797, 13.913], [2.281, 0.068, 5.472], [0.511, 9.392, 9.171], [2.629, 0.685, 14.903], [4.189, 6.441, 11.011], [7.99, 7.001, 11.806], [1.348, 6.555, 9.554], [8.941, 1.261, 9.921], [8.233, 5.803, 12.841], [3.98, 2.601, 12.622], [7.872, 6.982, 7.524], [10.147, 10.115, 5.422], [5.003, 0.852, 5.186], [6.804, 9.364, 12.038], [0.311, 7.819, 9.64], [0.218, 3.897, 7.442], [5.768, 1.429, 10.377], [4.634, 3.784, 13.46], [9.927, 5.966, 6.006], [1.153, 6.205, 8.005], [3.647, 9.142, 11.967], [7.592, 0.254, 5.196], [3.164, 1.561, 13.603], [3.555, 4.084, 7.95], [7.348, 1.196, 10.146], [5.191, 7.644, 14.105], [9.257, 6.017, 14.086], [1.574, 3.603, 10.863], [6.264, 4.364, 6.191], [2.337, 8.791, 11.154], [9.792, 10.369, 9.646], [1.369, 5.177, 10.393], [4.898, 4.13, 8.864], [3.034, 3.13, 11.386], [6.743, 2.852, 5.742], [3.355, 4.049, 6.324], [9.391, 1.932, 11.322], [0.94, 9.397, 7.574], [4.732, 4.597, 5.636], [8.635, 9.6, 5.723], [7.526, 8.445, 9.633], [4.585, 9.512, 21.998], [3.907, 2.502, 18.284], [1.148, 0.721, 19.642], [6.717, 9.181, 18.524], [2.122, 4.436, 17.554], [7.354, 0.766, 23.758], [2.056, 9.511, 21.792], [0.814, 2.513, 23.38], [7.354, 7.769, 23.77], [6.37, 4.235, 19.876], [7.354, 4.262, 23.764], [4.911, 4.267, 23.807], [2.681, 0.748, 18.26], [4.91, 7.761, 23.809], [4.59, 2.515, 21.993], [1.495, 9.56, 17.478], [9.191, 0.798, 20.212], [9.118, 4.282, 20.152], [3.897, 4.237, 20.253], [1.115, 4.348, 19.484], [6.059, 2.513, 23.387], [9.832, 9.512, 22.001], [5.023, 5.858, 19.735], [5.846, 4.611, 15.845], [4.875, 2.811, 16.456], [4.912, 0.765, 23.809], [7.305, 6.022, 21.809], [6.058, 9.512, 23.39], [1.232, 8.259, 12.154], [4.532, 7.75, 20.272], [0.062, 2.554, 19.687], [0.809, 6.013, 23.383], [5.227, 2.581, 19.814], [2.724, 7.687, 17.445], [9.197, 2.623, 18.235], [3.471, 7.763, 22.278], [6.054, 6.014, 23.39], [1.3, 2.42, 17.797], [8.448, 4.166, 16.274], [8.718, 7.765, 22.291], [8.836, 7.883, 16.47], [7.304, 9.514, 21.805], [8.056, 7.728, 18.346], [4.588, 6.015, 21.99], [10.166, 4.267, 23.811], [9.492, 9.447, 18.332], [2.107, 7.766, 23.756], [6.243, 0.848, 19.842], [9.834, 6.017, 21.997], [0.124, 6.096, 19.705], [5.134, 9.614, 19.749], [3.741, 0.706, 20.11], [3.474, 4.264, 22.275], [0.692, 7.818, 15.383], [3.45, 1.2, 16.227], [2.061, 2.516, 21.792], [9.052, 7.687, 20.155], [2.107, 4.26, 23.749], [7.85, 4.31, 18.448], [3.476, 0.763, 22.275], [8.722, 4.265, 22.29], [10.167, 0.765, 23.81], [9.837, 2.517, 21.997], [0.812, 9.511, 23.382], [1.149, 7.831, 19.804], [8.724, 0.764, 22.287], [2.107, 0.761, 23.746], [6.685, 6.236, 18.466], [0.134, 9.519, 19.979], [2.058, 6.02, 21.796], [10.165, 7.761, 23.814], [7.309, 2.519, 21.803], [3.312, 6.868, 15.745], [6.814, 5.314, 13.531], [1.028, 0.697, 15.209], [9.269, 5.9, 18.121], [10.01, 6.172, 15.975], [0.678, 4.491, 16.102], [10.284, 9.506, 16.369], [6.214, 2.016, 15.134], [3.188, 9.697, 14.636], [2.404, 7.836, 13.903], [4.804, 5.741, 14.441], [5.182, 9.674, 13.339], [10.2, 2.462, 16.061], [8.712, 4.473, 11.982], [6.463, 2.695, 17.909], [1.156, 6.383, 17.701], [7.282, 3.625, 14.736], [3.384, 4.071, 16.091], [9.051, 0.572, 16.342], [3.611, 6.038, 18.303], [3.864, 9.426, 18.185], [7.909, 0.724, 18.372]]}, "structure_after_r2SCAN": {"cell_angstrom": [10.5, 10.5, 29.0], "elements": "O O O O Si O O Si Si Si O O Si O O O O Si Si O O O O O Si Si O Si O O O O O Si Si Si O Si Si Si Si O O O O O O Si O O O O O O O O O O Si Si Si O O Si O O Si O O O Si O O O O O Hf O O Hf O O O O Hf O O O O O O O Hf O Hf O Hf O O Hf O O Hf Hf Hf Hf O Hf Hf O O Hf O O Hf O O O O O O Hf Hf O Hf O O O O O Hf Hf Hf O O Hf O Hf O O Hf O O O O O O O Zr O Zr O O Gd Zr Gd Gd O O O Zr O O O O Gd", "tags": "1011010000011000100100010110010101111111100011011001010111101110100100012111122221221221111122111222111211122112121221212111211212122222122112221111111111111111111111", "positions_angstrom": [[2.907, 7.313, 10.132], [8.428, 9.501, 7.333], [1.221, 2.692, 9.527], [3.696, 6.159, 12.442], [6.46, 1.243, 5.856], [5.592, 7.338, 10.839], [7.334, 5.438, 5.573], [0.918, 10.482, 6.37], [5.293, 10.36, 8.101], [8.407, 6.592, 6.032], [3.147, 2.494, 5.939], [0.732, 3.465, 12.128], [7.05, 8.052, 11.072], [2.041, 4.934, 5.91], [6.105, 4.55, 7.823], [6.341, 0.931, 7.449], [5.157, 0.081, 9.682], [0.314, 2.493, 8.183], [7.405, 8.448, 8.028], [1.974, 9.877, 9.897], [0.814, 1.424, 7.093], [8.409, 8.034, 5.201], [5.873, 8.886, 7.64], [4.561, 5.202, 10.012], [0.693, 5.272, 6.777], [9.656, 3.099, 12.196], [5.229, 1.602, 11.851], [3.574, 0.929, 5.984], [9.287, 2.164, 8.576], [5.326, 2.733, 9.519], [3.861, 0.274, 7.46], [9.136, 2.734, 13.684], [2.281, 0.068, 5.472], [0.579, 9.395, 9.17], [2.628, 0.617, 14.62], [4.26, 6.469, 10.962], [8.094, 6.923, 11.598], [1.421, 6.583, 9.537], [8.97, 1.199, 9.872], [8.3, 5.682, 12.581], [4.025, 2.581, 12.504], [7.872, 6.982, 7.524], [10.147, 10.115, 5.422], [5.003, 0.852, 5.186], [6.958, 9.289, 12.059], [0.387, 7.835, 9.647], [0.218, 3.897, 7.442], [5.807, 1.424, 10.332], [4.706, 3.702, 13.408], [9.927, 5.966, 6.006], [1.153, 6.205, 8.005], [3.849, 9.14, 11.861], [7.592, 0.254, 5.196], [3.086, 1.549, 13.356], [3.555, 4.084, 7.95], [7.385, 1.174, 10.144], [5.312, 7.547, 14.085], [9.375, 5.871, 13.77], [1.646, 3.63, 10.8], [6.264, 4.364, 6.191], [2.507, 8.899, 11.066], [9.832, 10.329, 9.606], [1.449, 5.213, 10.386], [4.898, 4.13, 8.864], [3.124, 3.185, 11.276], [6.743, 2.852, 5.742], [3.355, 4.049, 6.324], [9.53, 1.818, 11.242], [0.94, 9.397, 7.574], [4.732, 4.597, 5.636], [8.635, 9.6, 5.723], [7.571, 8.519, 9.609], [4.75, 9.416, 21.558], [3.977, 2.434, 17.928], [1.249, 0.67, 19.316], [6.761, 9.057, 18.145], [2.187, 4.37, 17.222], [7.519, 0.67, 23.318], [2.221, 9.415, 21.352], [0.979, 2.417, 22.94], [7.518, 7.673, 23.329], [6.48, 4.138, 19.495], [7.518, 4.166, 23.324], [5.075, 4.171, 23.366], [2.746, 0.7, 17.928], [5.075, 7.665, 23.369], [4.754, 2.419, 21.553], [1.467, 9.507, 17.248], [9.314, 0.692, 19.785], [9.216, 4.19, 19.746], [4.03, 4.123, 19.843], [1.188, 4.261, 19.128], [6.224, 2.417, 22.946], [9.997, 9.416, 21.561], [5.132, 5.754, 19.361], [5.962, 4.503, 15.66], [4.916, 2.73, 16.13], [5.077, 0.669, 23.369], [7.47, 5.926, 21.368], [6.222, 9.416, 22.95], [1.342, 8.435, 12.031], [4.577, 7.66, 19.82], [0.146, 2.467, 19.304], [0.973, 5.917, 22.942], [5.344, 2.488, 19.422], [2.742, 7.614, 17.375], [9.275, 2.537, 17.853], [3.636, 7.667, 21.837], [6.218, 5.918, 22.95], [1.383, 2.351, 17.461], [8.522, 4.112, 15.935], [8.883, 7.669, 21.851], [8.828, 7.769, 16.099], [7.468, 9.418, 21.364], [8.122, 7.63, 17.962], [4.752, 5.919, 21.55], [10.331, 4.171, 23.371], [9.506, 9.337, 17.936], [2.272, 7.67, 23.316], [6.316, 0.736, 19.489], [9.999, 5.921, 21.556], [0.219, 6.013, 19.308], [5.21, 9.529, 19.351], [3.845, 0.635, 19.712], [3.638, 4.168, 21.834], [0.684, 7.712, 15.091], [3.442, 1.187, 15.919], [2.225, 2.42, 21.352], [9.226, 7.598, 19.738], [2.272, 4.164, 23.309], [7.932, 4.222, 18.069], [3.64, 0.667, 21.835], [8.886, 4.169, 21.849], [10.332, 0.669, 23.369], [10.001, 2.421, 21.557], [0.977, 9.415, 22.942], [1.336, 7.747, 19.313], [8.889, 0.668, 21.846], [2.272, 0.665, 23.306], [6.757, 6.146, 18.106], [0.259, 9.439, 19.488], [2.222, 5.924, 21.356], [10.33, 7.665, 23.373], [7.474, 2.423, 21.363], [3.334, 6.826, 15.64], [6.886, 5.198, 13.269], [1.036, 0.565, 14.91], [9.316, 5.813, 17.767], [10.048, 6.032, 15.673], [0.783, 4.39, 15.747], [10.302, 9.405, 15.992], [6.225, 1.872, 14.84], [3.255, 9.651, 14.44], [2.453, 7.77, 13.751], [4.784, 5.67, 14.424], [5.375, 9.608, 13.423], [10.242, 2.375, 15.728], [8.78, 4.374, 11.68], [6.531, 2.584, 17.553], [1.185, 6.243, 17.366], [7.287, 3.523, 14.432], [3.513, 4.114, 15.782], [9.044, 0.448, 15.924], [3.628, 5.908, 18.044], [3.902, 9.388, 17.818], [7.953, 0.626, 17.973]]}, "run_times": ["melt and quench of 2 cells with the learned potential PET-MAD, 64 runs (166 atoms): 2,068 to 4,930 s each on 4 vCPUs (AMD EPYC, Intel Xeon).", "r²SCAN relaxation in VASP, 128 runs (166 atoms): 1,004 to 11,550 s each on 16 vCPUs (AMD EPYC, Intel Xeon).", "HSE06 single point in VASP, 4 runs (166 atoms): 1,607 to 2,056 s each on 16 vCPUs (AMD EPYC, Intel Xeon)."]}